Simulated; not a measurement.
{"formula": "Ca3GeO0.5N0.5", "space_group": "Pm-3m", "property": "random alloy", "of": {"alloy": "Ca3GeO1-xNx", "x": 0.5}, "method": {"name": "r²SCAN on a special quasirandom cell of 80 atoms, at 0 K and without the entropy of mixing", "program": "The DFT code, and icet 4.0 for the arrangement", "known_error": "We have no test on such alloys, and in our tests on eight alloys of two metals, the mixing energy missed the measured or fitted one by 17 meV per atom on average, and by 48 in Cu–Au."}, "notes": ["The distances are means over each shared site's 6 nearest atoms.", "The formation energy is relative to fcc Ca, diamond Ge, N₂ molecules and O₂ molecules."], "values": {"mixing_energy_meV_per_atom": -15.2, "interaction_parameter_eV_per_shared_site": -0.304, "formation_energy_eV_per_atom": -1.319, "net_spin_moment_μB_per_atom": 0.0, "density_g_per_cm3": 3.23, "volume_Å3_per_atom": 21.39, "volume_above_vegards_law_percent": -0.1, "mean_nearest_neighbour_distances_Å": {"Ca–O": 2.39, "Ca–N": 2.36}}, "structure": {"cell": {"a": 4.747}, "sites": [["Ca", "3c", 0, 0.5, 0.5], ["Ge", "1a", 0, 0, 0], [{"O": 0.5, "N": 0.5}, "1b", 0.5, 0.5, 0.5]], "relaxed_in": "r²SCAN", "starting_structure": "one between the relaxed Ca3GeO and Ca3GeN, both begun in the structure of Ca3GeO, which is a calculated one from the Materials Project"}, "ground_state": {"method": "r²SCAN", "program": "dft", "energy_above_hull_meV_per_atom": 6}, "notes_on_the_results": {"notes": ["The cell has no gap in r²SCAN, so HSE06 wasn't run.", "By a learned potential, Ca3GeO would distort in this structure and gain 2 meV per atom. Its energy and volume leave that out, while the alloy's cell was free to distort, so the mixing energy may be too low, and the departure from Vegard's law may be the distortion's.", "Among measured and predicted phases the hull is of Ca6Ge2ON (Fm-3m), and lies 21 meV per atom below the end members in this structure, from which the mixing energy is taken.", "The mixing energy takes the end members on the cell's own k-points, and would be −15.1 meV per atom with them on their usual meshes. In our tests on small cells of metals, the k-points left errors of up to 4 meV per atom in the mixing energy.", "The cell's spins were started in the ferromagnetic order that was found for Ca3GeN. No other start was tried, so a lower state may exist, and a real alloy's spins may be disordered. The mixing energy is taken from each end member's own lowest state, which for Ca3GeO has no moments.", "The cell ended with next to no moment.", "The structure is the supercell's average, in Ca3GeO's symmetry, and the atoms lie up to 0.08 Å from its sites. A learned potential took the relaxation's first steps, and DFT finished it.", "The crystal lies 6 meV per atom above another structure of this formula, one from Alexandria in space group Fm-3m. That structure has a formation energy of −1.325 eV per atom and 21.4 Å³ per atom, and is listed with 10 atoms in its primitive cell. On its own mesh of k-points, that structure's gap is zero in r²SCAN."]}, "run_times": {"this_property": ["r²SCAN single point, 4 runs (5 atoms): from 4 s (108 k-points, light settings) to 6 s (500 k-points) on 4 vCPUs (AMD EPYC), summing to 21 s.", "r²SCAN relaxation (5 atoms, 256 k-points, 3 steps): 6 s on 4 vCPUs (AMD EPYC).", "r²SCAN single point with band energies, 4 runs (5 atoms, 256 k-points): from 5 s (bands at 2 k-points) to 8 s (bands at 55 k-points) on 4 vCPUs (AMD EPYC), summing to 23 s.", "The learned potential PET-MAD, first guess at the structure, which DFT may not use (5 atoms): 12 s on 4 vCPUs (AMD EPYC).", "r²SCAN single point, 10 runs: from 5 s (5 atoms, 500 k-points, light settings) to 2.3 min (5 atoms, 960 k-points, spin-polarised) on 4 vCPUs (Intel Xeon), summing to 5.0 min.", "r²SCAN single point, 2 runs: 6 s (10 atoms, 432 k-points, spin-polarised) and 3.5 min (80 atoms, 60 k-points) on 16 vCPUs (AMD EPYC).", "r²SCAN relaxation (5 atoms, 500 k-points, spin-polarised, 4 steps): 16 s on 4 vCPUs (Intel Xeon).", "r²SCAN relaxation, 2 runs (80 atoms, 3×3×3 k-mesh, spin-polarised, 4 steps): 9.2 to 16 min each on 16 vCPUs (Intel Xeon).", "r²SCAN single point with band energies (5 atoms, 864 k-points, bands at 85 k-points, spin-polarised): 30 s on 4 vCPUs (Intel Xeon).", "The learned potential PET-OMat, relaxations of the shaken end members, with the choice of their supercell (80 atoms): 62 s on 4 vCPUs (Intel Xeon).", "icet and the learned potential PET-OMat, search for a special quasirandom structure, and its relaxation to start DFT from (80 atoms): 18 s on 4 vCPUs (AMD EPYC).", "Together these used 8.2 vCPU-hours.", "Its runs, timed or not, include those on its pure end members."]}}